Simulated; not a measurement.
{"material": "AlN with Mg on 12.5% of the cation sites and Hf on 12.5% of the cation sites, with the dopants in quasi-random arrangement 2, stress-free", "series": ["AlN with 6 Mg on cation sites and 6 Hf on cation sites, in a cell of 48 formula units, stress-free: the dopants' arrangement changes", "AlN with n Mg on cation sites and n Hf on cation sites, in a cell of 48 formula units, with the dopants in quasi-random arrangement 2, stress-free: the number n changes"], "method": "Plane-wave PAW DFT in our DFT code, with static nuclei, in a neutral periodic cell of 48 formula units, Al36Mg6Hf6N48. Structures were searched with the learned potential PET-MAD, which also proposed the steps, and relaxed on r²SCAN+rVV10's forces at the k-point (¼, ¼, ¼). Values in r²SCAN, PBEsol and LDA are each relaxed again in that functional, on its own lattice, and HSE06's are single points on the r²SCAN+rVV10 structures. Energies, gaps and charges are taken on four k-points that include Γ, after a search for lower electronic states, which also tries spin in the main method, and in the others if the gap is narrow. A gap is between the last filled and the first empty level there, a defect's included. The smooth cutoff is centred at 570 eV, or 510 eV in HSE06. The cell's size and c/a are free, and it keeps its hexagonal shape. The cations are in one fixed quasi-random arrangement. Coordinations are Hoppe's effective ones, with their weighted bond lengths. The dopants' and vacancies' sites aren't searched again in the reversed state, so it can differ in energy. Uniform reversal is a climbing elastic band on which the columns of atoms along c are held in step. The atoms are otherwise free. A barrier is its top over the starting state. That top wasn't tested for a second unstable direction, so a lower way may lie beside it. The polarisation is half the charge that a reversal moves along c, by Berry phases. Those phases, and the images' and the reversed state's energies, are at (¼, ¼, ¼). The steepest slope is the field along c at which the band's own path would run downhill throughout. Nothing is relaxed in a field, so it only estimates the intrinsic coercive field. Real films switch by nuclei and moving walls, at lower fields. The free path holds no atoms, and its barrier depends on the cell's size. It was searched with PET-MAD, on which its way between the saddles rests. The other methods have only the saddle that is highest in the main one.", "known_errors": ["The checks against measurements give mean differences, for r²SCAN+rVV10 unless another method is named. Our marks were set beforehand. A value's is in brackets, and changes between compositions or stresses have to be within 50% of their size, with 80% going the right way.", "The polarisation, against the remanent one of AlScN, AlBN, AlYN, AlGdN, GaScN and ZnMgO films: 7% off on 15 values (mark 10%); the changes are 37% off; 6 of 6 go the right way. This met our marks.", "The steepest slope of a uniform reversal's energy against its polarisation, in stress-free cells, against alloy films' coercive fields: 4.0 times as large on 9 values (mark 50%). This missed our marks. In clamped AlScN it's 6 times. Films switch by nuclei and moving walls.", "That slope's relative changes, against those of coercive fields: the changes are 39% off; 12 of 14 go the right way. This met our marks.", "Barriers have no measured values. Other dopants weren't checked, nor the effects of vacancies.", "VASP's r²SCAN+rVV10 differs by 1% on 6 barriers (of 228 meV per formula unit on average).", "In undoped crystals, on 24 barriers (of 409 meV per formula unit on average), the differences from the RPA are 3% for r²SCAN+rVV10, 4% for r²SCAN, 8% for PBEsol, 4% for LDA and 2% for HSE06.", "The free path is searched twice, the second time harder, and the lower sound one is kept. ", "Our DFT code warns that the Berry phases' mesh is coarse, but 2×2×4 k-points changed 7 polarisations by 0.2% at most.", "Another quasi-random arrangement of the dopants changed 12 uniform barriers by 4% on average, and 19 meV per formula unit at most."], "starting_state": {"r²SCAN+rVV10": {"a_A": 3.205, "c_A": 5.01, "c_over_a": 1.563, "mean_u": 0.3884, "least_and_most_buckling_of_a_column_A": [0.38, 0.65], "volume_per_cation_site_A3": 22.29, "by_element": {"Al": {"coordination": 4.0, "bond_A": 1.899, "bader_charge_e": 2.5}, "Hf": {"coordination": 4.0, "bond_A": 2.036, "bader_charge_e": 2.33}, "Mg": {"coordination": 4.0, "bond_A": 2.059, "bader_charge_e": 1.7}, "N": {"coordination": 3.8, "bond_A": 1.926, "bader_charge_e": -2.37}}}, "gap_eV": {"r²SCAN+rVV10": 3.25, "HSE06": 4.08}}, "uniform_reversal": {"by the layered hexagonal structure": {"motion": "Each buckled layer flattens, and buckles the other way.", "barrier_meV_per_formula_unit": {"r²SCAN+rVV10": 126.1, "r²SCAN": 135.0, "PBEsol": 98.4, "LDA": 94.8, "HSE06": 124.2}, "polarisation_uC_per_cm2": {"r²SCAN+rVV10": 119.8, "r²SCAN": 119.9, "PBEsol": 118.6, "LDA": 120.1}, "steepest_slope_as_a_field_there_and_back_MV_per_cm": {"r²SCAN+rVV10": [17.3, 17.8], "r²SCAN": [18.3, 18.8], "PBEsol": [14.2, 14.6], "LDA": [14.1, 14.5]}, "reversed_state's_energy_meV_per_formula_unit": {"r²SCAN+rVV10": 1.5, "r²SCAN": 1.5, "PBEsol": 1.2, "LDA": 1.3}, "r²SCAN+rVV10": {"anions'_mean_travel_against_the_cations_A": 1.118, "effective_charge_of_an_anion_over_that_travel_e": -2.98, "images": {"charge_switched_uC_per_cm2": [0.0, 8.3, 20.1, 37.1, 60.5, 90.7, 125.8, 152.1, 181.4, 204.0, 220.3, 231.2, 239.6], "energy_meV_per_formula_unit": [0.0, 9.3, 35.9, 74.8, 111.1, 125.4, 122.0, 125.9, 111.6, 75.2, 36.3, 11.1, 1.5], "largest_force_left_eV_per_A": 0.06}}, "top": {"r²SCAN+rVV10": {"a_A": 3.358, "c_A": 4.345, "c_over_a": 1.294, "mean_u": 0.5286, "least_and_most_buckling_of_a_column_A": [-0.15, -0.09], "volume_per_cation_site_A3": 21.21, "by_element": {"Al": {"coordination": 4.2, "bond_A": 1.939, "bader_charge_e": 2.52}, "Hf": {"coordination": 4.7, "bond_A": 2.077, "bader_charge_e": 2.35}, "Mg": {"coordination": 4.5, "bond_A": 2.081, "bader_charge_e": 1.71}, "N": {"coordination": 4.2, "bond_A": 1.967, "bader_charge_e": -2.39}}}, "gap_eV": {"r²SCAN+rVV10": 2.18, "HSE06": 2.96}}}}, "lowest_free_path_found": {"search": "PET-MAD relaxed 10 paths, towards 1 reversed state. The one that was kept, by its r²SCAN+rVV10 top, began as the route by the layered hexagonal structure, taken by single columns. It has 17 high summits in PET-MAD, of which r²SCAN+rVV10 refined 3.", "barrier_meV_per_formula_unit": {"r²SCAN+rVV10": 72.1, "r²SCAN": 70.2, "PBEsol": 68.5, "LDA": 70.4, "HSE06": 68.3}, "r²SCAN+rVV10": {"barrier_eV_per_cell": 3.46, "barrier_over_the_lowest_uniform_one": 0.57, "columns_at_the_top": {"under a fifth of the way": 9, "on their way": 2, "over four fifths of the way": 13}}, "top": {"r²SCAN+rVV10": {"a_A": 3.229, "c_A": 4.983, "c_over_a": 1.543, "mean_u": 0.517, "least_and_most_buckling_of_a_column_A": [-0.6, 0.62], "volume_per_cation_site_A3": 22.49, "by_element": {"Al": {"coordination": 3.9, "bond_A": 1.895, "bader_charge_e": 2.5}, "Hf": {"coordination": 4.0, "bond_A": 2.048, "bader_charge_e": 2.34}, "Mg": {"coordination": 3.8, "bond_A": 2.051, "bader_charge_e": 1.7}, "N": {"coordination": 3.8, "bond_A": 1.922, "bader_charge_e": -2.38}}}, "gap_eV": {"r²SCAN+rVV10": 3.05, "HSE06": 3.83}}}, "changes": {"from": "AlN with Mg on 12.5% of the cation sites and Hf on 12.5% of the cation sites, stress-free", "the barrier to uniform reversal by the layered hexagonal structure, in meV per formula unit": {"r²SCAN+rVV10": 9.7, "r²SCAN": 9.6, "PBEsol": 8.6, "LDA": 9.0, "HSE06": 9.1, "methods_agree_on_the_sign": "yes"}, "the barrier on the lowest free path found, in meV per formula unit": {"r²SCAN+rVV10": 5.9, "r²SCAN": 6.8, "PBEsol": 5.4, "LDA": 4.6, "HSE06": 5.7, "methods_agree_on_the_sign": "yes"}, "the polarisation that reverses by the layered hexagonal structure, in μC/cm²": {"r²SCAN+rVV10": 1.1, "r²SCAN": 0.9, "PBEsol": 1.2, "LDA": 1.4, "methods_agree_on_the_sign": "yes"}}, "r²SCAN+rVV10_structure_at_the_top_by_the_layered_hexagonal_structure": {"cell_A": [[10.073, 0.0, 0.0], [0.0, 11.631, 0.0], [0.0, 0.0, 8.69]], "fractional_positions": {"Al": "0.9977 0.9991 0.9713; 0.1592 0.2493 0.9653; 0.0050 0.1656 0.2157; 0.1644 0.4159 0.2211; 0.9975 0.0001 0.4572; 0.1606 0.2542 0.4635; 0.0059 0.1638 0.7135; 0.1661 0.4145 0.7083; 0.1609 0.7544 0.9627; 0.0023 0.6709 0.2256; 0.1632 0.9164 0.2310; 0.9995 0.5027 0.4609; 0.1651 0.7497 0.4660; 0.0023 0.6731 0.7031; 0.1593 0.9184 0.6984; 0.3229 0.1629 0.2367; 0.4988 0.2485 0.4599; 0.3222 0.1669 0.6930; 0.4941 0.4172 0.7053; 0.3277 0.6731 0.2057; 0.5026 0.9154 0.2270; 0.3199 0.5082 0.4755; 0.3271 0.6703 0.7214; 0.6745 0.9940 0.9793; 0.8412 0.2472 0.9752; 0.6723 0.1637 0.2155; 0.8357 0.4146 0.2250; 0.6717 0.9939 0.4478; 0.8406 0.2483 0.4536; 0.8380 0.4113 0.7040; 0.6727 0.4954 0.9636; 0.8395 0.7548 0.9774; 0.6709 0.6672 0.2103; 0.6759 0.4989 0.4679; 0.8354 0.7518 0.4521; 0.8425 0.9176 0.7154", "Hf": "0.9974 0.5031 0.9697; 0.3291 0.9956 0.9686; 0.4952 0.2490 0.9716; 0.4963 0.4264 0.2296; 0.6744 0.1633 0.7125; 0.6710 0.6660 0.7214", "Mg": "0.3339 0.9962 0.4646; 0.3275 0.5049 0.9557; 0.4987 0.7490 0.9713; 0.4977 0.7456 0.4618; 0.5023 0.9148 0.6998; 0.8392 0.9175 0.2152", "N": "0.0098 0.0083 0.2296; 0.1631 0.2535 0.2336; 0.9999 0.1671 0.4787; 0.1589 0.4172 0.4788; 0.0022 0.0039 0.7309; 0.1650 0.2513 0.7260; 0.0009 0.1657 0.9809; 0.1628 0.4073 0.9820; 0.9990 0.5000 0.2324; 0.1640 0.7522 0.2339; 0.9982 0.6657 0.4743; 0.1527 0.9118 0.4749; 0.9972 0.5026 0.7233; 0.1607 0.7547 0.7258; 0.0013 0.6760 0.9853; 0.1528 0.9120 0.9860; 0.3283 0.9999 0.2276; 0.5004 0.2448 0.2311; 0.3301 0.1807 0.4695; 0.5032 0.4160 0.4781; 0.3185 0.0083 0.7263; 0.4875 0.2501 0.7251; 0.3178 0.1724 0.9916; 0.5072 0.4221 0.9808; 0.3184 0.5075 0.2419; 0.5018 0.7417 0.2228; 0.3183 0.6649 0.4870; 0.5134 0.9207 0.4623; 0.3301 0.4958 0.7153; 0.4947 0.7405 0.7299; 0.3156 0.6735 0.9740; 0.5100 0.9247 0.9928; 0.6657 0.0068 0.2237; 0.8365 0.2493 0.2270; 0.6706 0.1704 0.4718; 0.8378 0.4120 0.4743; 0.6814 0.9966 0.7358; 0.8493 0.2526 0.7328; 0.6770 0.1654 0.9826; 0.8264 0.4078 0.9856; 0.6783 0.5019 0.2349; 0.8354 0.7426 0.2271; 0.6839 0.6577 0.4789; 0.8358 0.9164 0.4837; 0.6685 0.4816 0.7262; 0.8471 0.7564 0.7338; 0.6866 0.6549 0.9793; 0.8374 0.9166 0.9742"}}, "run_times": ["one route's r²SCAN+rVV10 relaxations and elastic bands in our DFT code, with starts and steps from PET-MAD (96 atoms): 593 s on 8 vCPUs (AMD EPYC 9755).", "a search for paths with PET-MAD, and its r²SCAN+rVV10 saddles in our DFT code, 2 runs (96 atoms): 2,846 to 6,031 s each on 16 vCPUs (AMD EPYC 9755, Intel Xeon 6975P-C).", "r²SCAN+rVV10 single points in our DFT code, with a search for lower electronic states and Bader charges (96 atoms): 787 s on 8 vCPUs (AMD EPYC 9755).", "the phases, bands and saddle relaxed again in r²SCAN, in our DFT code, with steps from PET-MAD (96 atoms): 614 s on 8 vCPUs (AMD EPYC 9755).", "r²SCAN single points in our DFT code, with a search for lower electronic states (96 atoms): 311 s on 8 vCPUs (AMD EPYC 9755).", "the phases, bands and saddle relaxed again in PBEsol, in our DFT code, with steps from PET-MAD (96 atoms): 323 s on 8 vCPUs (AMD EPYC 9755).", "PBEsol single points in our DFT code, with a search for lower electronic states (96 atoms): 69 s on 8 vCPUs (AMD EPYC 9755).", "the phases, bands and saddle relaxed again in LDA, in our DFT code, with steps from PET-MAD (96 atoms): 288 s on 8 vCPUs (AMD EPYC 9755).", "LDA single points in our DFT code, with a search for lower electronic states (96 atoms): 80 s on 8 vCPUs (AMD EPYC 9755).", "HSE06 single points in our DFT code, with a search for lower electronic states (96 atoms): 57 s on one H100.", "r²SCAN+rVV10 single points in our DFT code, with a search for lower electronic states and Berry phases (96 atoms): 478 s on 8 vCPUs (AMD EPYC 9755).", "r²SCAN single points in our DFT code, with a search for lower electronic states and Berry phases (96 atoms): 582 s on 8 vCPUs (AMD EPYC 9755).", "PBEsol single points in our DFT code, with a search for lower electronic states and Berry phases (96 atoms): 110 s on 8 vCPUs (AMD EPYC 9755).", "LDA single points in our DFT code, with a search for lower electronic states and Berry phases (96 atoms): 119 s on 8 vCPUs (AMD EPYC 9755)."]}